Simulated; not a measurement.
{"formula": "La6SnP2Te3", "space_group": "C2/m", "property": "optical response and colour of a metal", "method": {"name": "r²SCAN+rVV10", "program": "dft", "known_error": "In our tests on 21 metals, its reflectance near 633 nm missed the measured one by 4 percentage points in the median, but by 19 to 28 in copper, TiN and AuAl₂, and in an earlier test by 38 in VN."}, "notes": ["The spectrum is that of independent particles, without local fields or spin–orbit coupling. The free electrons' damping isn't calculated, but taken as 0.1 eV. The transitions between bands are smeared by 0.1 eV, and their lifetimes, which would smooth peaks and dips, are left out.", "A reflectance is a flat surface's at normal incidence, and the colour is that of its mirror reflection in daylight. They and ε are means over polarisations. The film is free-standing and has that mean ε, and the sunlight is AM1.5G. The sphere is far smaller than the wavelength, and a value for a range is a mean over photon energy. The dip is the lowest clear local minimum from 390 to 750 nm, and its place is only rough.", "r²SCAN+rVV10 misplaces the f levels of La, so the transitions from or to them are unreliable.", "The lowest plasmon is taken as the first energy at which ε₁ rises through zero with an ε₂ under 2, or under 5 if that zero is sharp. The strongest peak of energy loss can lie far higher. Over 8 eV ε₁ often grazes zero, so the plasmon can be many eV wide, and another zero could have counted. Its energy hasn't been tested against measurement."], "structure": {"cell": {"a": 19.666, "b": 4.45, "c": 9.065, "beta": 104.6}, "sites": [["La", "4i", 0.1663, 0, 0.106], ["La", "4i", 0.1742, 0, 0.5657], ["La", "4i", 0.4909, 0, 0.7506], ["Sn", "2a", 0, 0, 0], ["P", "4i", 0.3307, 0, 0.6631], ["Te", "2c", 0, 0, 0.5], ["Te", "4i", 0.3356, 0, 0.1688]], "relaxed_in": "r²SCAN+rVV10", "starting_structure": "a calculated one from the Alexandria database"}, "values": {"unscreened_plasma_energy_of_free_electrons_eV": 2.99, "least_unscreened_plasma_energy_over_polarisations_eV": 2.5, "polarisation_of_plasmon_and_onset": "in the direction in which the crystal conducts best", "lowest_plasmon_eV": 14.06, "interband_onset_eV": null, "reflectance_percent": {"450 nm": 32, "550 nm": 29, "633 nm": 24, "650 nm": 24}, "permittivity_at_633_nm": {"ε1": 6.0, "ε2": 4.6}, "dip_in_reflectance": {"wavelength_nm": 650, "reflectance_percent": 24}, "interband_ε2": {"0.5 eV": 9.3, "0.75 eV": 5.6, "1 eV": 5.9, "1.25 eV": 6.6, "1.5 eV": 6.4, "2 eV": 4.4, "3 eV": 7.5, "5 eV": 8.5}, "colour_CIELAB": {"L*": 60, "a*": -4, "b*": -6, "C*": 7}, "sunlight_absorbed_by_an_opaque_piece_percent": 67, "daylight_through_a_10_nm_film_percent": 54, "width_of_hyperbolic_range_eV": 0.0, "absorption_of_a_small_sphere_in_water_um2_per_um3": {"400 to 700 nm": 11, "700 to 1350 nm": 10}, "mean_interband_ε2_from_800_to_2500_nm": 6.2}, "ground_state": {"method": "r²SCAN+rVV10", "program": "dft", "energy_above_hull_meV_per_atom": 21, "magnetic_order": "none"}, "notes_on_the_results": {"notes": ["The free electrons' plasma energy is 2.99 eV (3.3 along b, 3.1 at 32° from a and 2.5 at 18° from c). The plasmon is given for light polarised in the direction in which the crystal conducts best. That polarisation's ε₁ first rises through zero at 1.01 eV, but with an ε₂ of 6.6 that is too damped to count as a plasmon. The lowest zero that is sharp, or has little loss, is the plasmon at 14.06 eV.", "Up to 8 eV, the mean ε₂ of the transitions between bands has a local peak of 10 at 4.1 eV. For light polarised in the direction in which the crystal conducts best, the ε₂ of the transitions between bands is already over 1 at 0.3 eV, the lowest energy that is looked at, so no onset is given. A clear window, in which it stays under 1 just above the plasmon, is looked for only where the plasmon lies under 5 eV.", "At 633 nm, depending on the polarisation, the reflectance runs from 22 to 27%, a contrast of 5 points.", "Between 0.5 and 5 eV, a small sphere of it in water absorbs with its most prominent peak at 0.89 eV, where its cross-section for each volume is 14 μm² per μm³ and ε is −2.7 + 4.8i for the polarisation that absorbs most. By 5 eV that cross-section has risen further, to 47. The sphere's plasmon needs ε₁ near −3.5 and a small ε₂.", "From 0.70 eV to 1.00 eV, ε₁ is negative for one polarisation and positive for another, and that is the widest of several such stretches. But to count as hyperbolic it has to be larger in size than ε₂ in both, and no such range is 0.05 eV wide. Within that stretch it comes nearest at 0.92 eV, where ε is −1.8 + 4.9i at 48° from a and 3.0 + 9.2i at 33° from c."]}, "run_times": {"this_property": ["r²SCAN+rVV10 single point with independent-particle optics (12 atoms, 160 k-points, 80-point k-mesh for the optics, 245 bands, k·p interpolation between the k-points): 1.8 min on 16 vCPUs (AMD EPYC)."]}}